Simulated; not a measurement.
{"material": "amorphous As₂₂Se₇₈", "family": "selector and phase-change alloys", "design": {"base": "Se", "second": "As", "second_percent": 22, "third": null, "third_percent": 0, "fourth": null, "fourth_percent": 0}, "nominal_atomic_percent": {"As": 22.0, "Se": 78.0}, "method": "One cell of this glass, which learned potentials quenched from the melt and DFT then relaxed. One cell's values scatter about the glass's. The melts were cooled under a load, which was chosen to bring six trial glasses near their measured densities. So fast a quench leaves more disorder than a real glass has, and the composition may really crystallise or unmix. VASP then calculated the cells in r²SCAN+rVV10 at one k-point, without spin. A cell counts as relaxed if no force is over 0.15 eV/Å. A learned potential proposes how the ions follow a strain or a field, and directions in which it slides are pinned. That can leave one cell's modulus a fifth too high. The moduli are Voigt's averages, an upper bound. Neighbours are counted within 0.4 Å of the sum of their covalent radii but not across four-membered rings, and their means are over the atoms. The mean bond length averages each kind of bond's median. The formation energy is from the elements' crystals and molecules, whose runs had their own cutoff and k-meshes, with no correction. The electrons' responses are plain r²SCAN's. The spectrum is of independent electrons on a finer mesh, with the empty bands raised by HSE06's shift. Tauc's line is fitted where α is 100,000 to 400,000 per cm. The index is at 1550 nm, from that spectrum alone. The index leaves out the defects' absorption, below the Tauc gap or under 0.25 eV in r²SCAN. A nearly gapless cell's index can be a fifth from the others'.", "check_against_measurements": {"summary": "Against measurements on chalcogenide films and glasses, this method's mean error, and its root-mean-square error in a change, were: density 3% low and 4% (32 cases, and 1 with no value); Young's modulus 14% low and 20% (32 cases); index 7% high and 11% (18 cases); dielectric constant κ 4% high and 24% (8 cases, and 2 with no value); Tauc gap 22% low and 29% (27 cases). Over amorphous materials of all sorts, they were 1% high and 2% for 50 bond lengths, and 1% high and 13% for 53 coordination numbers. Between like materials the Tauc gap did no better than predicting no change. There were too few cases to judge dielectric constant κ. No formation energy or thermal conductivity was compared.", "properties": {"density": {"bar": "met", "least_change_taken_as_resolved": "10%"}, "Young's modulus": {"bar": "missed, with an error in a change of 20%, against a bar of 13% and 44% for predicting no change", "least_change_taken_as_resolved": "22%"}, "refractive index": {"bar": "missed, with an error in a change of 11%, against a bar of 3.5% and 22% for predicting no change", "least_change_taken_as_resolved": "13%"}, "mean bond length": {"bar": "missed, with an error in a change of 2.7% among films, against a bar of 2% and 22% for predicting no change", "least_change_taken_as_resolved": "4%"}, "mean coordination number": {"bar": "missed, with an error in a change of 13% (15% among films), against a bar of 10% and 69% for predicting no change", "least_change_taken_as_resolved": "17%"}}, "failed": {"Tauc gap, between like materials": "an error in a change of 29%, against a bar of 9% and 24% for predicting no change"}}, "atoms_in_the_cell": {"As": 22, "Se": 78}, "density_g_per_cm3": 4.287, "youngs_modulus_gpa": 13.375, "mean_coordination": 2.22, "mean_bond_length_angstrom": 2.399, "formation_energy_ev_per_atom": 0.018, "static_dielectric_constant": 9.079, "refractive_index": 2.717, "tauc_gap_ev": 1.728, "bulk_modulus_gpa": 11.626, "shear_modulus_gpa": 5.112, "electronic_dielectric_constant": 7.219, "hse06_gap_between_levels_at_gamma_ev": 1.862, "failures": [], "structure_from_the_learned_potential": {"cubic_cell_side_angstrom": 14.402, "positions_angstrom": {"As": [[8.695, 0.113, 3.225], [9.574, 9.695, 4.617], [0.292, 9.744, 12.809], [7.238, 13.235, 8.648], [11.318, 1.403, 0.69], [7.14, 3.595, 1.514], [4.118, 1.859, 0.072], [8.744, 10.935, 10.164], [8.451, 11.929, 0.344], [0.869, 8.054, 9.945], [12.631, 5.763, 9.239], [9.127, 2.444, 12.231], [0.154, 2.434, 11.441], [11.865, 9.188, 10.625], [6.628, 13.197, 12.071], [2.403, 1.269, 4.422], [5.451, 6.751, 3.739], [11.472, 6.159, 4.399], [0.51, 13.029, 3.09], [6.289, 9.133, 0.825], [1.108, 6.515, 13.144], [5.679, 3.381, 7.244]], "Se": [[5.54, 0.046, 0.804], [4.4, 7.581, 5.77], [9.199, 0.104, 9.343], [0.102, 0.818, 13.235], [2.333, 2.06, 10.47], [7.131, 3.375, 3.953], [5.416, 2.262, 12.489], [3.267, 7.558, 13.483], [6.75, 10.842, 11.565], [6.087, 7.596, 7.371], [10.857, 12.055, 0.286], [4.719, 3.753, 1.389], [11.055, 3.819, 12.704], [1.437, 11.367, 14.134], [9.856, 9.627, 11.843], [9.091, 1.038, 14.269], [3.193, 6.66, 2.783], [7.693, 4.368, 12.775], [6.243, 8.933, 3.235], [5.252, 12.171, 4.976], [5.018, 11.124, 7.056], [6.983, 9.778, 7.11], [10.528, 9.324, 6.812], [2.905, 4.878, 5.771], [6.307, 6.843, 0.113], [14.317, 5.478, 2.87], [9.341, 7.315, 4.371], [2.044, 12.448, 6.61], [6.816, 2.787, 9.293], [4.224, 9.452, 9.843], [13.917, 7.399, 8.054], [2.85, 12.964, 2.561], [6.797, 0.121, 6.639], [2.846, 8.393, 1.253], [12.862, 9.002, 14.19], [10.748, 4.471, 2.773], [10.662, 6.331, 7.893], [14.01, 12.381, 0.902], [10.829, 0.532, 6.416], [8.66, 9.566, 0.741], [1.429, 4.303, 14.085], [0.745, 0.99, 2.64], [3.914, 11.013, 3.356], [7.786, 12.366, 2.653], [11.138, 11.385, 7.623], [9.909, 12.9, 10.952], [3.646, 4.468, 7.967], [9.645, 4.265, 7.6], [4.698, 12.992, 13.506], [13.74, 0.862, 9.785], [13.067, 11.913, 6.168], [12.223, 1.403, 4.75], [12.166, 0.648, 12.984], [8.297, 4.543, 9.582], [2.615, 8.476, 8.391], [1.462, 5.868, 10.855], [4.726, 1.181, 7.144], [13.826, 4.246, 0.93], [3.769, 3.633, 11.491], [7.841, 5.902, 1.654], [13.515, 3.997, 7.882], [0.738, 12.022, 8.518], [1.279, 0.309, 6.333], [2.939, 10.814, 11.27], [9.675, 5.778, 12.787], [13.295, 11.034, 11.283], [9.45, 13.352, 5.24], [12.157, 2.306, 8.774], [5.512, 14.017, 10.073], [12.86, 7.352, 2.819], [10.283, 2.836, 4.361], [1.255, 3.275, 5.118], [11.413, 13.658, 1.917], [6.475, 1.137, 3.701], [12.441, 7.544, 12.398], [13.314, 9.993, 4.938], [2.185, 12.789, 10.204], [11.582, 10.213, 3.34]]}}, "structure_relaxed_by_dft": {"cubic_cell_side_angstrom": 14.462, "positions_angstrom": {"As": [[8.716, 0.097, 3.222], [9.592, 9.75, 4.62], [0.361, 9.795, 12.936], [7.35, 13.349, 8.646], [11.446, 1.35, 0.767], [6.998, 3.516, 1.547], [4.108, 1.807, 14.451], [8.859, 11.021, 10.241], [8.502, 11.951, 0.315], [0.926, 8.108, 9.983], [12.772, 5.73, 9.286], [9.214, 2.53, 12.343], [0.118, 2.402, 11.575], [11.972, 9.334, 10.758], [6.625, 13.295, 12.04], [2.405, 1.249, 4.411], [5.438, 6.715, 3.782], [11.495, 6.216, 4.415], [0.506, 13.124, 3.066], [6.357, 9.096, 0.807], [1.122, 6.509, 13.199], [5.707, 3.461, 7.338]], "Se": [[5.59, 0.022, 0.724], [4.443, 7.645, 5.802], [9.256, 0.206, 9.434], [0.125, 0.688, 13.288], [2.279, 2.142, 10.51], [6.997, 3.278, 3.968], [5.427, 2.246, 12.489], [3.291, 7.51, 13.615], [6.812, 10.931, 11.579], [6.167, 7.747, 7.36], [10.929, 12.092, 0.259], [4.582, 3.729, 1.331], [11.117, 3.938, 12.782], [1.519, 11.382, 14.31], [9.972, 9.801, 11.988], [9.199, 1.09, 14.434], [3.145, 6.624, 2.871], [7.739, 4.434, 12.826], [6.2, 8.899, 3.218], [5.24, 12.265, 4.915], [4.93, 11.234, 7.007], [6.968, 9.975, 7.086], [10.508, 9.362, 6.831], [2.902, 4.823, 5.809], [6.376, 6.801, 0.093], [14.367, 5.487, 2.857], [9.378, 7.405, 4.191], [1.992, 12.424, 6.575], [6.889, 2.752, 9.328], [4.271, 9.589, 9.818], [14.0, 7.426, 8.108], [2.843, 13.087, 2.464], [6.844, 0.141, 6.603], [2.811, 8.337, 1.312], [13.001, 9.003, 14.298], [10.764, 4.492, 2.842], [10.733, 6.364, 8.049], [14.07, 12.366, 0.916], [10.815, 0.472, 6.443], [8.717, 9.587, 0.813], [1.384, 4.292, 14.157], [0.701, 1.042, 2.638], [3.966, 11.15, 3.22], [7.886, 12.364, 2.626], [10.993, 11.478, 7.612], [9.943, 13.034, 11.038], [3.594, 4.431, 8.028], [9.723, 4.32, 7.679], [4.727, 13.025, 13.504], [13.825, 0.884, 9.831], [13.036, 11.974, 6.279], [12.249, 1.313, 4.788], [12.24, 0.59, 13.099], [8.429, 4.46, 9.724], [2.639, 8.576, 8.405], [1.569, 5.936, 10.897], [4.802, 1.23, 7.124], [13.807, 4.312, 0.877], [3.798, 3.653, 11.518], [7.827, 5.799, 1.687], [13.538, 4.007, 7.819], [0.728, 12.102, 8.536], [1.333, 0.281, 6.347], [2.966, 10.908, 11.269], [9.69, 5.88, 12.861], [13.404, 11.143, 11.432], [9.44, 13.362, 5.241], [12.24, 2.326, 8.826], [5.544, 14.079, 9.997], [12.944, 7.36, 2.825], [10.342, 2.806, 4.378], [1.257, 3.233, 5.2], [11.446, 13.616, 1.965], [6.457, 1.006, 3.71], [12.579, 7.63, 12.439], [13.28, 10.036, 5.065], [2.245, 12.867, 10.186], [11.663, 10.342, 3.385]]}}, "run_times": ["melt and quench on a learned NEP in LAMMPS, and an anneal on PET-MAD-S 1.6, 6 runs (100 atoms): 903 to 1,246 s each on 4 vCPUs (AMD EPYC).", "r²SCAN+rVV10 relaxation in VASP, 6 runs (100 atoms): 630 to 1,964 s each on 16 vCPUs (AMD EPYC, Intel Xeon).", "r²SCAN response to a field in VASP, 4 runs (100 atoms): 1,509 to 1,774 s each on 16 vCPUs (AMD EPYC).", "r²SCAN+rVV10 force constants in VASP, 4 runs (100 atoms): 351 to 627 s each on 16 vCPUs (AMD EPYC, Intel Xeon).", "r²SCAN+rVV10 elastic constants in VASP, 6 runs (100 atoms): 636 to 1,133 s each on 16 vCPUs (AMD EPYC).", "HSE06 levels in VASP, 4 runs (100 atoms): 142 to 315 s each on 16 vCPUs (AMD EPYC, Intel Xeon).", "r²SCAN optical spectrum in VASP, 4 runs (100 atoms): 361 to 543 s each on 16 vCPUs (AMD EPYC, Intel Xeon)."]}